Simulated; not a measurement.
{"formula": "Ta2FeGa3", "space_group": "P6_3/mmc", "property": "altermagnetism and spin splitting", "method": {"name": "r²SCAN", "program": "dft", "known_error": "Its classing of a given order agreed with a second analysis for all 137 antiferromagnets in our tests, and r²SCAN overstated the largest splitting by 40% in the one metal that we set against photoemission (Yang et al., arXiv:2405.12575)."}, "notes": ["In the calculated order, spins are opposed in all of the Fe–Fe pairs at 4.01 Å and in none at 5.02 Å. The real crystal's pattern can be another.", "The remaining notes are on the crystal's structure and ground state.", "r²SCAN can give a metal moments that are too large, or that the real one lacks, and can choose the wrong order."], "structure": {"cell": {"a": 5.025, "c": 8.014}, "sites": [["Ta", "4f", "1/3", "2/3", 0.0643], ["Fe", "2a", 0, 0, 0], ["Ga", "6h", 0.8314, 0.6628, 0.25]], "relaxed_in": "r²SCAN", "starting_structure": "a calculated one from the Alexandria database"}, "values": {"is_altermagnet": true, "largest_spin_moment_within_a_sphere_μB": 2.27, "wave_type": "g", "mean_splitting_in_the_top_1_eV_of_filled_states_eV": 0.059, "mean_splitting_in_the_bottom_1_eV_of_empty_states_eV": 0.06, "largest_splitting_in_those_filled_states_eV": 0.493, "largest_spin_polarisation_of_a_current_percent": 0, "is_clearly_below_other_sorts_of_order": null, "best_other_order_less_best_altermagnet_meV_per_magnetic_atom": 26}, "ground_state": {"method": "r²SCAN", "program": "dft", "energy_above_hull_meV_per_atom": 0, "magnetic_order": "antiferromagnetic"}, "notes_on_the_results": {"notes": ["It is an altermagnet, of g-wave type. No translation or inversion takes one spin's atoms to the other's, but a sixfold screw rotation does. So the two spins' bands are split, with a sign that changes across four surfaces through Γ. Of the orders that were searched, the best that isn't an altermagnet lies 26 meV per Fe higher. That compares the best order of each sort on the structure and k-points of the search's rougher runs, and so leaves out what each gains by relaxing. An order that alternates from cell to cell is no altermagnet. For each of the 3 distinct ways to double the cell, the one that is most like this order was also run, with no atom moved from this order's own relaxed structure. The lowest of those, which alternates across the (001) planes, lies 47 meV per Fe higher. The energy that is given for the best other order counts the lowest of the doubled cells too.", "The splittings leave out spin–orbit coupling, and are between each band and the same band of the other spin at its k-point. A mean splitting is over a mesh of 1,009 k-points that is skewed to keep off the planes where symmetry allows no splitting. The largest splitting found in the top 1 eV of the filled states is 0.49 eV, between −0.57 and −0.08 eV from the Fermi level, at a point near k = (0.3, 0, 0.23). Bands are paired in order of energy, which understates a splitting where they cross. By its symmetry, a current is unpolarised in every direction. Here k is in the reciprocal axes of the conventional cell."]}, "run_times": {"this_property": ["r²SCAN single point with band energies (12 atoms, 600 k-points, bands at 504 k-points, spin-polarised): 39 s on 16 vCPUs (AMD EPYC).", "r²SCAN single point, 4 runs (spin-polarised): from 7 s (12 atoms, 8×8×8 k-mesh) to 25 s (24 atoms, 256 k-points) on 16 vCPUs (AMD EPYC), summing to 61 s.", "Together these used 27 vCPU-minutes."]}}